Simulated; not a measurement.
{"formula": "AgSeO3", "space_group": "P2_1/m", "property": "magnetic ordering temperature, exchange couplings and magnons", "method": {"name": "r²SCAN linear response, with a classical Monte Carlo", "program": "The DFT code and UppASD 6.0.2"}, "notes": ["These values belong to the calculated collinear order, which may well not be the real one, and another order would have others.", "The spins are turned slightly, with all the electrons free to relax, and the energy is mapped on E = −Σ J e·e over pairs of unit vectors, so a positive J favours parallel spins.", "The model leaves out anisotropy, which can hold a collinear order against a small gain.", "The Curie–Weiss temperature is much rougher than an ordering temperature, and can have the wrong sign where couplings compete.", "A coupling's neighbours are the number of such pairs that an atom of its first site has, on average.", "The remaining notes are on the crystal's structure and ground state.", "Without a U, r²SCAN+rVV10 can turn an insulating oxide or halide with moments into a metal.", "r²SCAN+rVV10 can give a metal moments that are too large, or that the real one lacks, and can choose the wrong order."], "caution": "Some of these results are doubtful; see the notes after them.", "structure": {"cell": {"a": 3.738, "b": 5.32, "c": 7.098, "beta": 95.05}, "sites": [["Ag", "2e", 0.2283, 0.25, 0.3438], ["Se", "2e", 0.3021, 0.25, 0.8269], ["O", "2e", 0.7315, 0.25, 0.9251], ["O", "4f", 0.2776, 0.003, 0.6736]], "relaxed_in": "r²SCAN+rVV10", "starting_structure": "a calculated one from the Alexandria database"}, "values": {"curie_temperature_K": null, "mean_field_temperature_K": null, "curie_weiss_temperature_K": 134, "model_keeps_the_order": false, "magnon_bandwidth_meV": null, "mean_spins_with_what_they_induce_μB": {"Ag": 0.42}, "chief_couplings": [{"pair": "Ag–Ag", "distance_Å": 3.74, "neighbours": 2, "J_meV": 21.5}, {"pair": "Ag–Ag", "distance_Å": 3.91, "neighbours": 2, "J_meV": 0.23}, {"pair": "Ag–Ag", "distance_Å": 3.95, "neighbours": 2, "J_meV": 0.18}, {"pair": "Ag–Ag", "distance_Å": 5.32, "neighbours": 2, "J_meV": 0.7}, {"pair": "Ag–Ag", "distance_Å": 6.5, "neighbours": 4, "J_meV": -0.46}, {"pair": "Ag–Ag", "distance_Å": 7.48, "neighbours": 2, "J_meV": -3.0}, {"pair": "Ag–Ag", "distance_Å": 7.48, "neighbours": 2, "J_meV": 0.0}]}, "ground_state": {"method": "r²SCAN+rVV10", "program": "dft", "energy_above_hull_meV_per_atom": 125, "magnetic_order": "ferromagnetic", "kind_of_order_is_decided_in_this_method": false}, "notes_on_the_results": {"notes": ["No d or f shell in it has a moment of over 0.25 μB, so the model takes the atoms with the largest moments for its spins. Such moments needn't act as rigid spins, so its temperatures may be far off.", "An oxide or a halide without a gap is often a false metal, whose couplings can be far from the real crystal's.", "In this calculation it is a metal. Divalent silver is like divalent copper, for which KCuF₃ came out over four times too warm, and it has hardly been tested here.", "All of one atom's couplings add up to: Ag +34.6 meV. The model fades them out between 12 and 24 Å, and each sum is of the faded ones, though the chief couplings are given whole.", "Cooled in UppASD, the model ends in a spiral or canted state, 1.6 meV per spin below this order. That gain is 8.5% of the cooled state's energy. In that state the Ag–Ag pairs at 6.50 Å that are parallel in this order have a mean cosine of −1.00, and the Ag–Ag pairs at 9.18 Å that are parallel in this order have a mean cosine of −1.00.", "In a classical Monte Carlo (UppASD) the cooled state orders at 9.6 K, against 146 K in mean field. Since that state isn't the collinear order that was calculated, neither of its temperatures is given as a value. Couplings from small turns may not hold so far from the calculated order, so they suggest only that turning some spins would lower it. Its couplings of over a twentieth of the strongest join the spins only into chains. The Monte Carlo's figure then rests on what little holds the order together, and on the shape of the sample that was simulated, so it isn't given as a value. Whether and where the real crystal orders would also depend on quantum fluctuations and on the anisotropy, which is left out.", "The response is on a k-mesh of 650 points, with a smearing of 0.1 eV.", "A metal's distant couplings converge slowly. In our test on 142 metals of up to 16 atoms, by the force theorem, a k-mesh 1.5 times as fine, with the couplings faded out by 36 Å, changed the mean-field temperature by a median 1%. It changed those stiffnesses and magnon speeds that we would give as values by a median 3%, and one in ten by over 14%, and it reversed the order's stability against small turns in 9 of the metals.", "The remaining notes are on the crystal's structure and ground state.", "Another structure of this formula, one built by analogy in space group Pnma, lies 105 meV per atom below the crystal.", "The magnetic order is undecided, since the lowest states are too close to rank with confidence."]}, "run_times": {"this_property": ["r²SCAN single point (10 atoms, 108 k-points, spin-polarised, light settings): 13 s on 4 vCPUs (Intel Xeon).", "r²SCAN single point with exchange couplings (10 atoms, 650 k-points, spin-polarised): 4.2 min on 8 vCPUs (Intel Xeon).", "UppASD, classical Heisenberg Monte Carlo temperature scan with the model's ground state (2 spins and 828 couplings per cell, supercells of some thousands of spins): 15 min on 2 vCPUs (AMD EPYC).", "Together these used 64 vCPU-minutes."]}}